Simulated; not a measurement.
{"series": "CHCHNH2*, on the clean faces of conductors", "what_changes": "the face", "about": "These values are gathered from the members' own records, and the series may have further members that aren't given here. A pair of members is compared in the methods that have both. The methods disagree on it if two put it in opposite orders, each by more than any stated margin, and it's otherwise too close to tell if one is within that margin. Signs are counted likewise. A percentage is null where the mean size is within the margin. Agreement between methods doesn't show that they're right.", "quantities": [{"quantity": "the energy of 2 CH4(g) + NH3(g) → CHCHNH2* + 3.5 H2(g), in eV", "methods_and_checks": ["Plane-wave PAW DFT. rev-vdW-DF2 made the structures and vibrations, from starts that learned potentials proposed, and r²SCAN+rVV10, optB88-vdW and RPBE are single points on those structures. optB88-vdW is close kin to rev-vdW-DF2, so their agreement shows little, and RPBE has no dispersion, so it binds large fragments too weakly. A star marks what is adsorbed. Each fragment is alone in its cell on a clean face, where a film that grows is crowded and rough. Energies are electronic, with no zero-point energy unless they say so. Against 9 binding energies of H, O and small molecules on Ru, Rh and Ir, derived from measurements, the mean absolute error was 0.33 eV (29% of the mean size) in rev-vdW-DF2, 0.49 (43%) in r²SCAN+rVV10, 0.33 (29%) in optB88-vdW and 0.29 (25%) in RPBE. In rev-vdW-DF2, all of them were too strong. RPBE's error is mostly that of NH₃ and two alkanes, which it binds too weakly or not at all. In rev-vdW-DF2, 7 differences between them of over 0.2 eV (0.61 on average) were 25% off, and 100% had the right sign. So rev-vdW-DF2 missed our pass mark (0.2 eV and 25%, with differences under 50% off and 85% right in sign). Trends between faces are barely tested. No measured case had a halogen, a precursor or a large ligand, or was on Mo or a compound."], "members": [{"member": "CoSi₂(110)", "rev-vdW-DF2": 1.59, "r²SCAN+rVV10": 1.62, "optB88-vdW": 1.63, "RPBE": 2.72}, {"member": "NiAl(100)", "rev-vdW-DF2": 0.51, "r²SCAN+rVV10": 0.67, "optB88-vdW": 0.41, "RPBE": 1.57}, {"member": "NiAl(110)", "rev-vdW-DF2": 2.28, "r²SCAN+rVV10": 2.41, "optB88-vdW": 2.28, "RPBE": 3.5}, {"member": "NiSi(010)", "rev-vdW-DF2": 1.44, "r²SCAN+rVV10": 1.44, "optB88-vdW": 1.47, "RPBE": 2.63}, {"member": "NiSi₂(111)", "rev-vdW-DF2": 2.11, "r²SCAN+rVV10": 2.32, "optB88-vdW": 2.03, "RPBE": 2.91}, {"member": "Ni₂Al₃(10-11)", "rev-vdW-DF2": 1.1, "r²SCAN+rVV10": 1.23, "optB88-vdW": 1.01, "RPBE": 2.15}], "agreement": {"margin": 0.05, "all methods but RPBE": {"on_each_member's_sign": {"agree": 6, "disagree": 0}, "on_each_pair's_order": {"agree": 15, "disagree": 0}}, "all methods": {"on_each_member's_sign": {"agree": 6, "disagree": 0}, "on_each_pair's_order": {"agree": 15, "disagree": 0}}, "r²SCAN+rVV10 against rev-vdW-DF2": {"on_each_member's_sign": {"agree": 6, "disagree": 0}, "on_each_pair's_order": {"agree": 15, "disagree": 0}, "mean_difference": 0.11, "mean_absolute_difference_as_percent_of_the_mean_size": 7.3, "mean_absolute_difference_in_changes_between_members_as_percent_of_their_mean_size": 12.0}, "optB88-vdW against rev-vdW-DF2": {"on_each_member's_sign": {"agree": 6, "disagree": 0}, "on_each_pair's_order": {"agree": 15, "disagree": 0}, "mean_difference": -0.0333, "mean_absolute_difference_as_percent_of_the_mean_size": 3.8, "mean_absolute_difference_in_changes_between_members_as_percent_of_their_mean_size": 9.5}, "RPBE against rev-vdW-DF2": {"on_each_member's_sign": {"agree": 6, "disagree": 0}, "on_each_pair's_order": {"agree": 15, "disagree": 0}, "mean_difference": 1.07, "mean_absolute_difference_as_percent_of_the_mean_size": 71.4, "mean_absolute_difference_in_changes_between_members_as_percent_of_their_mean_size": 21.5}}}]}